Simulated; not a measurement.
{"pair": "Mo–W", "atomic_numbers": [42, 74], "series": ["Short-range repulsion between Mo and another atom", "Short-range repulsion between W and another atom"], "about": "The energy of two neutral atoms as they're pushed together, over that of the separate atoms in the same method. It sets how an ion scatters and slows in plasma etching, sputtering and implantation. Each value is that of the lowest electronic state found with the nuclei at rest. A real collision can be too fast to stay in that state, and can eject electrons, and in a solid the neighbours change the last few eV.", "method": "All-electron calculations in PySCF, spin-unrestricted, with scalar relativity (spin-free X2C), Gaussian nuclei, density fitting and no spin–orbit coupling. The basis is Dyall's uncontracted all-electron triple-zeta one, to which we added even-tempered diffuse functions, and d and f functions in its gaps. It has no counterpoise correction. Of the functionals, r²SCAN is the main one, and only ωB97M-V has a term for dispersion.", "search": "At each distance r²SCAN searched the spins and the numbers of filled σ, π, δ and φ orbitals, in the like double-zeta basis, with real orbitals and the symmetry C2v. It moved one electron at a time, tried the neighbouring distances' configurations and orbitals, and tried opposite spins on the two atoms. The other methods ranked up to twelve of its configurations within 2 eV of its lowest, in that basis. Its own lowest few and each of theirs were then run in the triple-zeta basis, where each method gives its lowest. They all start from r²SCAN's orbitals, so they can miss a state that it puts higher or lacks, as where Hartree–Fock would part the two spins further, or slide into another of the same symmetry. No solution's stability was tested, so one may be a saddle point, and too high. For each free atom, up to eight within 2 eV were run in every method. A d-block atom was also run from every high-spin filling of its s and d orbitals, and of their hybrids. Under about 100 eV, Hartree–Fock then made a like search of its own for the pair, and gives the lower of its two results. MP2 and CCSD(T) weren't run on that search's states.", "correlated_methods": "CCSD(T) is unrestricted MP2 in the triple-zeta basis, plus the difference between CCSD(T) and MP2 in the double-zeta one, without its highest empty orbitals. For the pair it's the lowest over the configurations that are lowest in r²SCAN, ωB97M-V or MP2. A run with an amplitude over 0.6 has broken down, and isn't counted, for the pair or for an atom. CCSD(T) also needs the same Hartree–Fock determinant in both bases. So under 100 eV it isn't given where a jump in the difference between their MP2 correlation energies suggests otherwise, as at about 0.2% of points. MP2 and CCSD(T) correlate the outer 38 of the 116 electrons, and are given only at distances where a gap still lies between those and the rest. In MP2 tests of four heavy pairs that freeze shallow shells, that raised the repulsion by up to 4% at 20 to 110 eV, and by up to 16% at a few eV.", "formulas": "ZBL, Kr–C and Molière aren't calculations of this pair. They're the general screened Coulomb formulas that simulators of sputtering and implantation use, with the last two on Firsov's screening length, as in SDTrimSP's manual (Mutzke et al., report IPP 2019-02).", "numerical_checks": "A sample of 89 pairs was searched again, about twice as widely. Atoms with open d shells are the hardest to search, and there is one such atom in 39 of those pairs, and two in 14. Of the sample's 1845 distances, the second search was over 0.05 eV lower at 5 (at worst by 0.08 eV, for Mg–La at 2.2 Å, or 4% of its energy of 2.11 eV), and the first at 4 (at worst by 0.12 eV, for Br–Zr at 2 Å, or 7.1% of its energy of -1.67 eV). At 24 test geometries of 12 pairs, a much finer grid, exact integrals on the same density, and dropping fewer nearly dependent functions each moved r²SCAN's repulsion by at most 0.004 eV, and at most 0.7%.", "lab_check": "This sort of pair hasn't been checked against measurements, which we have only for pairs of noble gases. Pairs of noble gases missed our check against 26 curves of 14 pairs, which were fitted to the scattering of fast beams between 1954 and 1974, and mostly come from one review (Leonas, Sov. Phys. Usp. 15, 266 (1973)). At the middles of those curves, from 0.4 to 78 eV, r²SCAN's closest approach is off by a mean 5.4% (the mark was 5%, the signed mean is +3.7% and the worst 13%), CCSD(T)'s by 5.4% and the ZBL formula's by 9.7%. In its changes between pairs, of a mean 0.61 Å, r²SCAN is off by 21% (the mark was a third), with the right sign in 219 of the 222 over 0.1 Å.", "doubts": ["All the methods lack spin–orbit coupling, which is strong in W. In rough tests of six pairs with W, Pt, Pb or Bi (smeared r²SCAN without spin, in the double-zeta basis), it raised the repulsion by 8 to 48% at 2 to 5 eV, and moved it by up to 5% near 35 eV, and by at most 0.6% over 200 eV. So the last few eV are probably too low, and the free atom's spin needn't be the real one's.", "Some of these results are doubtful; see the notes after them."], "free_atoms_in_r²SCAN": {"Mo": {"spin": 6, "highest_filled_level_eV": -4.82}, "W": {"spin": 6, "highest_filled_level_eV": -4.3}}, "energies_eV": [{"distance_Å": 0.35, "r²SCAN": 10393.9, "LDA": 10370.2, "PBE0": 10388.1, "ωB97M-V": 10392.3, "Hartree–Fock": 10404.8, "ZBL": 11370.4, "Kr–C": 10198.5, "Molière": 11688.6}, {"distance_Å": 0.4, "r²SCAN": 7122.2, "LDA": 7102.1, "PBE0": 7117.6, "ωB97M-V": 7121.1, "Hartree–Fock": 7131.4, "ZBL": 7811.4, "Kr–C": 6936.9, "Molière": 8317.5}, {"distance_Å": 0.45, "r²SCAN": 4980.7, "LDA": 4963.9, "PBE0": 4976.8, "ωB97M-V": 4979.1, "Hartree–Fock": 4988.2, "ZBL": 5519.0, "Kr–C": 4847.3, "Molière": 6042.4}, {"distance_Å": 0.5, "r²SCAN": 3503.1, "LDA": 3489.7, "PBE0": 3499.9, "ωB97M-V": 3501.6, "Hartree–Fock": 3507.4, "ZBL": 3988.8, "Kr–C": 3463.4, "Molière": 4456.9}, {"distance_Å": 0.6, "r²SCAN": 1851.8, "LDA": 1842.1, "PBE0": 1850.1, "ωB97M-V": 1850.9, "Hartree–Fock": 1856.4, "ZBL": 2196.2, "Kr–C": 1864.1, "Molière": 2504.6}, {"distance_Å": 0.7, "r²SCAN": 1054.8, "LDA": 1047.0, "PBE0": 1053.7, "ωB97M-V": 1054.1, "Hartree–Fock": 1060.2, "ZBL": 1274.7, "Kr–C": 1058.1, "Molière": 1450.8}, {"distance_Å": 0.8, "r²SCAN": 617.8, "LDA": 611.1, "PBE0": 617.0, "ωB97M-V": 617.1, "Hartree–Fock": 624.0, "ZBL": 769.6, "Kr–C": 623.8, "Molière": 858.5}, {"distance_Å": 0.9, "r²SCAN": 363.5, "LDA": 357.8, "PBE0": 363.0, "ωB97M-V": 362.9, "Hartree–Fock": 370.0, "ZBL": 479.5, "Kr–C": 378.0, "Molière": 516.1}, {"distance_Å": 1.0, "r²SCAN": 215.0, "LDA": 210.1, "PBE0": 214.6, "ωB97M-V": 214.4, "Hartree–Fock": 221.4, "ZBL": 306.7, "Kr–C": 233.7, "Molière": 314.2}, {"distance_Å": 1.1, "r²SCAN": 127.4, "LDA": 123.0, "PBE0": 127.1, "ωB97M-V": 126.9, "Hartree–Fock": 133.8, "ZBL": 200.8, "Kr–C": 146.6, "Molière": 193.2}, {"distance_Å": 1.2, "r²SCAN": 74.65, "LDA": 70.49, "PBE0": 74.4, "ωB97M-V": 74.21, "Hartree–Fock": 81.26, "MP2": 71.62, "CCSD(T)": 73.94, "ZBL": 134.2, "Kr–C": 93.07, "Molière": 119.8}, {"distance_Å": 1.3, "r²SCAN": 42.41, "LDA": 38.36, "PBE0": 42.21, "ωB97M-V": 42.05, "Hartree–Fock": 49.33, "MP2": 38.96, "CCSD(T)": 41.54, "ZBL": 91.37, "Kr–C": 59.6, "Molière": 74.81}, {"distance_Å": 1.4, "r²SCAN": 22.65, "LDA": 18.64, "PBE0": 22.52, "ωB97M-V": 22.4, "Hartree–Fock": 30.01, "MP2": 18.69, "CCSD(T)": 21.63, "ZBL": 63.3, "Kr–C": 38.44, "Molière": 46.99}, {"distance_Å": 1.5, "r²SCAN": 10.72, "LDA": 6.734, "PBE0": 10.69, "ωB97M-V": 10.61, "Hartree–Fock": 18.55, "MP2": 6.714, "CCSD(T)": 9.618, "ZBL": 44.54, "Kr–C": 24.94, "Molière": 29.67}, {"distance_Å": 1.6, "r²SCAN": 3.731, "LDA": -0.223, "PBE0": 3.818, "ωB97M-V": 3.8, "Hartree–Fock": 11.7, "MP2": -3.052, "CCSD(T)": 2.258, "ZBL": 31.78, "Kr–C": 16.27, "Molière": 18.82}, {"distance_Å": 1.8, "r²SCAN": -2.045, "LDA": -5.967, "PBE0": -1.735, "ωB97M-V": -1.58, "Hartree–Fock": 5.139, "MP2": -11.12, "CCSD(T)": -3.742, "ZBL": 16.76, "Kr–C": 7.0, "Molière": 7.653}, {"distance_Å": 2.0, "r²SCAN": -3.188, "LDA": -6.653, "PBE0": -2.963, "ωB97M-V": -2.8, "Hartree–Fock": 2.554, "MP2": -5.073, "CCSD(T)": -3.876, "ZBL": 9.194, "Kr–C": 3.052, "Molière": 3.152}], "closest_approach": {"about": "The turning point of a head-on collision with that energy in the centre-of-mass frame, by interpolating each method's energies.", "values": [{"energy_eV": 1, "distance_Å": {"r²SCAN": 1.664, "LDA": 1.577, "PBE0": 1.67, "ωB97M-V": 1.672, "MP2": 1.552, "CCSD(T)": 1.624, "ZBL": 2.817, "Kr–C": 2.273, "Molière": 2.262}, "formulas'_errors_in_%_of_r²SCAN's_distance": {"ZBL": 69.3, "Kr–C": 36.6, "Molière": 36.0}, "of_the_methods_but_Hartree–Fock": {"spread_in_%_of_r²SCAN's_distance": 7.2, "against_ZBL": "all stop the atoms closer together"}}, {"energy_eV": 3, "distance_Å": {"r²SCAN": 1.615, "LDA": 1.546, "PBE0": 1.618, "ωB97M-V": 1.618, "Hartree–Fock": 1.951, "MP2": 1.533, "CCSD(T)": 1.586, "ZBL": 2.4, "Kr–C": 2.004, "Molière": 2.011}, "formulas'_errors_in_%_of_r²SCAN's_distance": {"ZBL": 48.5, "Kr–C": 24.1, "Molière": 24.5}, "of_the_methods_but_Hartree–Fock": {"spread_in_%_of_r²SCAN's_distance": 5.2, "against_ZBL": "all stop the atoms closer together"}}, {"energy_eV": 10, "distance_Å": {"r²SCAN": 1.508, "LDA": 1.467, "PBE0": 1.508, "ωB97M-V": 1.507, "Hartree–Fock": 1.636, "MP2": 1.47, "CCSD(T)": 1.496, "ZBL": 1.971, "Kr–C": 1.715, "Molière": 1.74}, "formulas'_errors_in_%_of_r²SCAN's_distance": {"ZBL": 30.7, "Kr–C": 13.7, "Molière": 15.4}, "of_the_methods_but_Hartree–Fock": {"spread_in_%_of_r²SCAN's_distance": 2.7, "against_ZBL": "all stop the atoms closer together"}}, {"energy_eV": 30, "distance_Å": {"r²SCAN": 1.357, "LDA": 1.337, "PBE0": 1.356, "ωB97M-V": 1.355, "Hartree–Fock": 1.4, "MP2": 1.338, "CCSD(T)": 1.352, "ZBL": 1.617, "Kr–C": 1.457, "Molière": 1.498}, "formulas'_errors_in_%_of_r²SCAN's_distance": {"ZBL": 19.2, "Kr–C": 7.4, "Molière": 10.4}, "of_the_methods_but_Hartree–Fock": {"spread_in_%_of_r²SCAN's_distance": 1.5, "against_ZBL": "all stop the atoms closer together"}}, {"energy_eV": 100, "distance_Å": {"r²SCAN": 1.146, "LDA": 1.138, "PBE0": 1.145, "ωB97M-V": 1.145, "Hartree–Fock": 1.158, "ZBL": 1.276, "Kr–C": 1.184, "Molière": 1.238}, "formulas'_errors_in_%_of_r²SCAN's_distance": {"ZBL": 11.4, "Kr–C": 3.3, "Molière": 8.1}, "of_the_methods_but_Hartree–Fock": {"spread_in_%_of_r²SCAN's_distance": 0.7, "against_ZBL": "all stop the atoms closer together"}}, {"energy_eV": 300, "distance_Å": {"r²SCAN": 0.936, "LDA": 0.933, "PBE0": 0.936, "ωB97M-V": 0.936, "Hartree–Fock": 0.941, "ZBL": 1.005, "Kr–C": 0.948, "Molière": 1.009}, "formulas'_errors_in_%_of_r²SCAN's_distance": {"ZBL": 7.3, "Kr–C": 1.2, "Molière": 7.8}, "of_the_methods_but_Hartree–Fock": {"spread_in_%_of_r²SCAN's_distance": 0.4, "against_ZBL": "all stop the atoms closer together"}}, {"energy_eV": 1000, "distance_Å": {"r²SCAN": 0.71, "LDA": 0.708, "PBE0": 0.71, "ωB97M-V": 0.71, "Hartree–Fock": 0.711, "ZBL": 0.747, "Kr–C": 0.71, "Molière": 0.771}, "formulas'_errors_in_%_of_r²SCAN's_distance": {"ZBL": 5.3, "Kr–C": 0.1, "Molière": 8.6}, "of_the_methods_but_Hartree–Fock": {"spread_in_%_of_r²SCAN's_distance": 0.2, "against_ZBL": "all stop the atoms closer together"}}, {"energy_eV": 3000, "distance_Å": {"r²SCAN": 0.523, "LDA": 0.522, "PBE0": 0.523, "ωB97M-V": 0.523, "Hartree–Fock": 0.523, "ZBL": 0.546, "Kr–C": 0.522, "Molière": 0.568}, "formulas'_errors_in_%_of_r²SCAN's_distance": {"ZBL": 4.5, "Kr–C": -0.2, "Molière": 8.6}, "of_the_methods_but_Hartree–Fock": {"spread_in_%_of_r²SCAN's_distance": 0.1, "against_ZBL": "all stop the atoms closer together"}}]}, "momentum_transfer_cross_section": {"about": "The classical scattering integral of 1 − cos θ over the impact area, at that energy in the centre-of-mass frame, by our own quadrature. A calculated curve counts only where it's positive, so the pair's attraction is left out. The nuclear stopping is the energy that the moving atom loses to one at rest, integrated over the impact area, and so is that area times half its loss in a head-on collision. It's for the elements' mean masses, and leaves out electronic stopping.", "values": [{"energy_eV": 100, "area_Å²": {"r²SCAN": 4.63, "LDA": 4.56, "PBE0": 4.63, "ωB97M-V": 4.62, "ZBL": 5.88, "Kr–C": 4.99, "Molière": 5.39}, "formulas'_errors_in_%_of_r²SCAN's_area": {"ZBL": 27.0, "Kr–C": 7.7, "Molière": 16.3}, "nuclear_stopping": {"Mo on W": {"energy_in_the_laboratory_eV": 152, "eV_Å²": {"r²SCAN": 318.0, "ZBL": 403.0}}, "W on Mo": {"energy_in_the_laboratory_eV": 292, "eV_Å²": {"r²SCAN": 609.0, "ZBL": 773.0}}}}, {"energy_eV": 300, "area_Å²": {"r²SCAN": 3.18, "LDA": 3.16, "PBE0": 3.18, "ωB97M-V": 3.18, "ZBL": 3.72, "Kr–C": 3.28, "Molière": 3.67}, "formulas'_errors_in_%_of_r²SCAN's_area": {"ZBL": 16.7, "Kr–C": 3.0, "Molière": 15.2}, "nuclear_stopping": {"Mo on W": {"energy_in_the_laboratory_eV": 457, "eV_Å²": {"r²SCAN": 655.0, "ZBL": 764.0}}, "W on Mo": {"energy_in_the_laboratory_eV": 875, "eV_Å²": {"r²SCAN": 1250.0, "ZBL": 1460.0}}}}, {"energy_eV": 1000, "area_Å²": {"r²SCAN": 1.91, "LDA": 1.9, "PBE0": 1.9, "ωB97M-V": 1.9, "ZBL": 2.11, "Kr–C": 1.91, "Molière": 2.22}, "formulas'_errors_in_%_of_r²SCAN's_area": {"ZBL": 11.0, "Kr–C": 0.1, "Molière": 16.4}, "nuclear_stopping": {"Mo on W": {"energy_in_the_laboratory_eV": 1522, "eV_Å²": {"r²SCAN": 1310.0, "ZBL": 1450.0}}, "W on Mo": {"energy_in_the_laboratory_eV": 2916, "eV_Å²": {"r²SCAN": 2500.0, "ZBL": 2780.0}}}}, {"energy_eV": 3000, "area_Å²": {"r²SCAN": 1.07, "LDA": 1.07, "PBE0": 1.07, "ωB97M-V": 1.07, "ZBL": 1.17, "Kr–C": 1.07, "Molière": 1.27}, "formulas'_errors_in_%_of_r²SCAN's_area": {"ZBL": 9.6, "Kr–C": -0.2, "Molière": 18.5}, "nuclear_stopping": {"Mo on W": {"energy_in_the_laboratory_eV": 4566, "eV_Å²": {"r²SCAN": 2200.0, "ZBL": 2410.0}}, "W on Mo": {"energy_in_the_laboratory_eV": 8748, "eV_Å²": {"r²SCAN": 4220.0, "ZBL": 4630.0}}}}]}, "electronic_states": {"about": "In r²SCAN. The screening is the energy as a share of the bare nuclei's repulsion. The spin is the excess of electrons with one spin over those with the other, or 2S. Where S² is well over S(S + 1), the determinant mixes several spin states, and its spin needn't be the true ground state's. Other methods' spins are given where their lowest configuration's differs. A dipole is positive if the second atom's end is. The next configuration's energy is over the lowest's, and is given only where one that was run lies within 1 eV. It has to differ in its numbers of σ, π, δ or φ electrons, or of doubly filled orbitals.", "values": [{"distance_Å": 0.35, "screening": 0.0813, "electrons": "40 σ, 48 π, 24 δ, 4 φ", "spin": 0, "S²": 0.0, "highest_filled_level_eV": -5.48, "dipole_D": -0.32, "starts_tried": 18}, {"distance_Å": 0.4, "screening": 0.0637, "electrons": "41 σ, 48 π, 23 δ, 4 φ", "spin": 2, "S²": 2.01, "highest_filled_level_eV": -2.15, "dipole_D": -3.05, "spin_in_other_methods": {"Hartree–Fock": 4}, "next_configuration_eV": 0.29, "starts_tried": 25}, {"distance_Å": 0.45, "screening": 0.0501, "electrons": "43 σ, 48 π, 21 δ, 4 φ", "spin": 2, "S²": 2.01, "highest_filled_level_eV": -2.82, "dipole_D": -0.2, "next_configuration_eV": 0.22, "starts_tried": 22}, {"distance_Å": 0.5, "screening": 0.0391, "electrons": "42 σ, 50 π, 20 δ, 4 φ", "spin": 2, "S²": 2.01, "highest_filled_level_eV": -2.83, "dipole_D": -0.91, "next_configuration_eV": 0.37, "starts_tried": 20}, {"distance_Å": 0.6, "screening": 0.0248, "electrons": "42 σ, 50 π, 20 δ, 4 φ", "spin": 2, "S²": 2.01, "highest_filled_level_eV": -2.69, "dipole_D": 0.18, "next_configuration_eV": 0.13, "starts_tried": 19}, {"distance_Å": 0.7, "screening": 0.0165, "electrons": "43 σ, 49 π, 20 δ, 4 φ", "spin": 2, "S²": 2.0, "highest_filled_level_eV": -2.75, "dipole_D": -4.98, "next_configuration_eV": 0.07, "starts_tried": 17}, {"distance_Å": 0.8, "screening": 0.011, "electrons": "44 σ, 48 π, 20 δ, 4 φ", "spin": 0, "S²": 0.78, "highest_filled_level_eV": -3.2, "dipole_D": -0.11, "next_configuration_eV": 0.27, "starts_tried": 12}, {"distance_Å": 0.9, "screening": 0.00731, "electrons": "44 σ, 48 π, 20 δ, 4 φ", "spin": 0, "S²": 0.49, "highest_filled_level_eV": -3.43, "dipole_D": -0.4, "next_configuration_eV": 0.41, "starts_tried": 10}, {"distance_Å": 1.0, "screening": 0.0048, "electrons": "44 σ, 48 π, 20 δ, 4 φ", "spin": 0, "S²": 0.4, "highest_filled_level_eV": -3.51, "dipole_D": -0.49, "next_configuration_eV": 0.52, "starts_tried": 8}, {"distance_Å": 1.1, "screening": 0.00313, "electrons": "44 σ, 48 π, 20 δ, 4 φ", "spin": 0, "S²": 0.41, "highest_filled_level_eV": -3.55, "dipole_D": -0.55, "next_configuration_eV": 0.52, "starts_tried": 8}, {"distance_Å": 1.2, "screening": 0.002, "electrons": "44 σ, 48 π, 20 δ, 4 φ", "spin": 0, "S²": 0.42, "highest_filled_level_eV": -3.59, "dipole_D": -0.63, "next_configuration_eV": 0.52, "starts_tried": 12}, {"distance_Å": 1.3, "screening": 0.00123, "electrons": "44 σ, 48 π, 20 δ, 4 φ", "spin": 0, "S²": 0.39, "highest_filled_level_eV": -3.67, "dipole_D": -0.82, "next_configuration_eV": 0.55, "starts_tried": 20}, {"distance_Å": 1.4, "screening": 0.000709, "electrons": "44 σ, 48 π, 20 δ, 4 φ", "spin": 0, "S²": 0.3, "highest_filled_level_eV": -3.8, "dipole_D": -1.18, "next_configuration_eV": 0.64, "starts_tried": 20}, {"distance_Å": 1.5, "screening": 0.000359, "electrons": "44 σ, 48 π, 20 δ, 4 φ", "spin": 0, "S²": 0.15, "highest_filled_level_eV": -3.97, "dipole_D": -1.67, "spin_in_other_methods": {"MP2": 2}, "next_configuration_eV": 0.81, "starts_tried": 20}, {"distance_Å": 1.6, "screening": 0.000133, "electrons": "44 σ, 48 π, 20 δ, 4 φ", "spin": 0, "S²": 0.0, "highest_filled_level_eV": -4.2, "dipole_D": -2.07, "starts_tried": 24}, {"distance_Å": 1.8, "screening": -8.23e-05, "electrons": "44 σ, 48 π, 20 δ, 4 φ", "spin": 0, "S²": 0.0, "highest_filled_level_eV": -4.61, "dipole_D": -2.0, "starts_tried": 24}, {"distance_Å": 2.0, "screening": -0.000142, "electrons": "44 σ, 48 π, 20 δ, 4 φ", "spin": 0, "S²": 1.64, "highest_filled_level_eV": -4.28, "dipole_D": -1.16, "spin_in_other_methods": {"MP2": 2}, "starts_tried": 31}]}, "convergence_with_the_basis": [{"distance_Å": 0.5, "r²SCAN_eV": {"double_zeta": 3525.4, "triple_zeta": 3503.1, "quadruple_zeta": 3496.1}, "triple_over_quadruple_in_%": 0.2}, {"distance_Å": 0.9, "r²SCAN_eV": {"double_zeta": 367.3, "triple_zeta": 363.5, "quadruple_zeta": 360.5}, "triple_over_quadruple_in_%": 0.8}, {"distance_Å": 1.4, "r²SCAN_eV": {"double_zeta": 23.12, "triple_zeta": 22.65, "quadruple_zeta": 22.23}, "triple_over_quadruple_in_%": 1.9}, {"distance_Å": 1.6, "r²SCAN_eV": {"double_zeta": 4.005, "triple_zeta": 3.731, "quadruple_zeta": 3.589}, "triple_over_quadruple_in_%": 4.0}], "against_VASP": {"about": "How close VASP's PAW files can come. These are other runs than those above: r²SCAN without spin and with Fermi smearing of 0.3 eV, for the pair and its atoms, so that both codes treat spin and occupations alike. The values are free energies. VASP had its PBE-made files, a cubic box of 11 Å and the stated cutoff. Its error is against PySCF with all electrons, and includes those of its frozen cores, its overlapping spheres, its cutoff and its box, and that of PySCF's basis. The box's reached 3.5% in tests with Cs, at 3 eV. VASP's error is given as a percentage only where the all-electron repulsion is over 3 eV. A null is a run that didn't converge or finish, as VASP's may not where its spheres overlap far.", "values": [{"distance_Å": 1.1, "all_electrons_eV": 120.9, "VASP_eV": {"Mo and W at 400 eV": 21.67, "Mo_pv and W_sv at 400 eV": 127.8, "Mo_sv_GW and W_sv_GW at 900 eV": 128.7}, "error_in_%": {"Mo and W at 400 eV": -82.1, "Mo_pv and W_sv at 400 eV": 5.7, "Mo_sv_GW and W_sv_GW at 900 eV": 6.5}}, {"distance_Å": 1.2, "all_electrons_eV": 68.19, "VASP_eV": {"Mo and W at 400 eV": 7.867, "Mo_pv and W_sv at 400 eV": 72.28, "Mo_sv_GW and W_sv_GW at 900 eV": 73.89}, "error_in_%": {"Mo and W at 400 eV": -88.5, "Mo_pv and W_sv at 400 eV": 6.0, "Mo_sv_GW and W_sv_GW at 900 eV": 8.4}}, {"distance_Å": 1.3, "all_electrons_eV": 35.96, "VASP_eV": {"Mo and W at 400 eV": -1.032, "Mo_pv and W_sv at 400 eV": 37.73, "Mo_sv_GW and W_sv_GW at 900 eV": 39.23}, "error_in_%": {"Mo and W at 400 eV": -102.9, "Mo_pv and W_sv at 400 eV": 4.9, "Mo_sv_GW and W_sv_GW at 900 eV": 9.1}}, {"distance_Å": 1.4, "all_electrons_eV": 16.2, "VASP_eV": {"Mo and W at 400 eV": -6.492, "Mo_pv and W_sv at 400 eV": 16.71, "Mo_sv_GW and W_sv_GW at 900 eV": 17.85}, "error_in_%": {"Mo and W at 400 eV": -140.1, "Mo_pv and W_sv at 400 eV": 3.1, "Mo_sv_GW and W_sv_GW at 900 eV": 10.2}}, {"distance_Å": 1.5, "all_electrons_eV": 4.278, "VASP_eV": {"Mo and W at 400 eV": -9.482, "Mo_pv and W_sv at 400 eV": 4.318, "Mo_sv_GW and W_sv_GW at 900 eV": 5.064}, "error_in_%": {"Mo and W at 400 eV": -321.6, "Mo_pv and W_sv at 400 eV": 0.9, "Mo_sv_GW and W_sv_GW at 900 eV": 18.4}}, {"distance_Å": 1.6, "all_electrons_eV": -2.69, "VASP_eV": {"Mo and W at 400 eV": -10.89, "Mo_pv and W_sv at 400 eV": -2.678, "Mo_sv_GW and W_sv_GW at 900 eV": -2.316}}, {"distance_Å": 1.8, "all_electrons_eV": -8.463, "VASP_eV": {"Mo and W at 400 eV": -11.21, "Mo_pv and W_sv at 400 eV": -8.258, "Mo_sv_GW and W_sv_GW at 900 eV": -8.378}}, {"distance_Å": 2.0, "all_electrons_eV": -9.251, "VASP_eV": {"Mo and W at 400 eV": -10.11, "Mo_pv and W_sv at 400 eV": -9.095, "Mo_sv_GW and W_sv_GW at 900 eV": -9.235}}, {"distance_Å": 2.2, "all_electrons_eV": -8.28, "VASP_eV": {"Mo and W at 400 eV": -8.512, "Mo_pv and W_sv at 400 eV": -8.22, "Mo_sv_GW and W_sv_GW at 900 eV": -8.273}}, {"distance_Å": 2.4, "all_electrons_eV": -6.823, "VASP_eV": {"Mo and W at 400 eV": -6.856, "Mo_pv and W_sv at 400 eV": -6.793, "Mo_sv_GW and W_sv_GW at 900 eV": -6.813}}]}, "notes_on_the_results": {"doubts": ["At 1.2, 1.3, 1.4, 1.5, 2 Å a coupled-cluster amplitude is over 0.25, so one determinant describes the pair poorly, and MP2 and CCSD(T) are less sure there.", "At 1.4, 1.5, 1.6, 1.8 Å MP2 is over 1.5 eV and over 10% from CCSD(T), so its second order isn't enough there."]}, "run_times": ["a free atom's levels in PySCF, in r²SCAN and then Hartree–Fock, to choose its frozen core, 2 runs (1 atoms): 10 to 18 s each on 16 vCPUs (AMD EPYC).", "all-electron runs of a free atom in PySCF: a search of its configurations in r²SCAN, and then LDA, PBE0, ωB97M-V, Hartree–Fock, MP2 and CCSD(T), 2 runs (1 atoms): 251 to 366 s each on 16 vCPUs (Intel Xeon).", "all-electron runs of the pair at each distance in PySCF: a search of its configurations in r²SCAN, and then LDA, PBE0, ωB97M-V, Hartree–Fock, MP2 and CCSD(T) (2 atoms): 13,209 s on 32 vCPUs (Intel Xeon).", "a search of the pair's configurations, in all-electron Hartree–Fock in PySCF (2 atoms): 6,092 s on 32 vCPUs (AMD EPYC).", "all-electron runs of a free atom in PySCF, from each high-spin filling of its s and d orbitals: r²SCAN, LDA, PBE0, ωB97M-V, Hartree–Fock, MP2 and CCSD(T), 2 runs (1 atoms): 195 to 236 s each on 16 vCPUs (Intel Xeon).", "all-electron r²SCAN single points without spin in PySCF, of the pair and its atoms (2 atoms): 553 s on 16 vCPUs (AMD EPYC)."]}